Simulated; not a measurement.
{"formula": "Y6IrO12", "space_group": "R-3", "property": "lattice thermal conductivity", "of": {"temperature_K": 300}, "method": {"name": "the phonons' Boltzmann equation with three-phonon, four-phonon and isotope scattering but none by spins, and wave-like tunnelling between branches, on forces from r²SCAN", "program": "The DFT code, phono3py 4.13 and FourPhonon 1.3, with our own scripts for the force constants", "known_error": "In our test of r²SCAN near 300 K on 44 crystals that are bonded in three dimensions, it lay typically 13% above single crystals' measured values and 50% above polycrystals', and one in ten was off by a factor of 2. None of those was a metal or a magnet, or held hydrogen."}, "notes": ["The crystal is taken as perfectly ordered, and any mixing of its elements on one kind of site, as in a solid solution, would usually lower the conductivity, and greatly if their masses differ widely.", "The conductivity is a mean over directions, for the perfect lattice as it is at 0 K, whether or not that survives to this temperature.", "The force constants were fitted to the forces in 38 randomly displaced supercells, with Born charges found by perturbation theory with PBEsol+U, on the crystal as relaxed in that, with a U of 2.5 eV on Ir.", "The strongest bonds set the cubic forces' share, which says little of a loosely held atom.", "The carriers' medians are weighted by the heat that each mode carries, and that of the free path needn't be the product of the other two. These medians follow whichever modes still carry the heat, so more scattering can raise them.", "Branches are counted from the lowest at each wavevector.", "The phonons' mesh has 375 wavevectors, and a listed mode's share of the heat is that of all its equivalent wavevectors together. The modes nearest Γ also stand for the longer waves that the mesh misses, so their shares, and those of the lowest frequencies, depend on the mesh.", "Tunnelling between branches is in the conductivity, and is left out of the shares of the heat and of the medians.", "The grains' walls are taken to scatter every phonon. The values by axis within one grain have the bulk crystal's tunnelling.", "An element's sites are numbered in the order in which the structure lists them.", "The heat capacity and the diffusivity too are the vibrations' alone.", "Wavevectors q are in the reciprocal axes of the conventional cell.", "The values leave out spin–orbit coupling.", "The remaining notes are on the crystal's structure and ground state.", "With spin–orbit coupling a gap in r²SCAN is usually too narrow, so it needn't be nearer the real one than the gap without.", "The magnetic orders were compared without spin–orbit coupling, which is strong on Ir, and can change which is lowest.", "r²SCAN can choose the wrong magnetic order, or give one to a crystal that really has none."], "caution": "The crystal's structure or ground state is in some doubt; see the notes after the results.", "structure": {"cell": {"a": 9.755, "c": 9.324}, "sites": [["Y", "18f", 0.0427, 0.2547, 0.6443], ["Ir", "3a", 0, 0, 0], ["O", "18f", 0.0325, 0.2241, 0.401], ["O", "18f", 0.0414, 0.1859, 0.8892]], "relaxed_in": "r²SCAN", "starting_structure": "a calculated one from the Alexandria database"}, "values": {"conductivity_W_per_m_K": 5.5, "conductivity_by_axis_W_per_m_K": {"a": 5.0, "b": 5.0, "c": 6.4}, "isotopically_pure_conductivity_W_per_m_K": 5.5, "conductivity_in_100_nm_grains_W_per_m_K": 3.6, "conductivity_by_axis_within_one_100_nm_grain_W_per_m_K": {"a": 3.3, "b": 3.3, "c": 4.1}, "frequency_below_which_heat_is_carried_in_100_nm_grains_cm-1": {"50%": 77, "90%": 209}, "percent_of_heat_by_the_lowest_three_branches_in_100_nm_grains": 73, "lattice_thermal_diffusivity_mm2_per_s": 2.2, "isochoric_heat_capacity_MJ_per_m3_K": 2.43, "heat_carriers": {"median_free_path_nm": 46, "median_speed_km_per_s": 3.3, "median_lifetime_ps": 13, "percent_of_heat_capacity_that_carries_half_the_heat": 0.55}, "frequency_below_which_heat_is_carried_cm-1": {"50%": 66, "90%": 143}, "percent_of_heat_by_frequency_cm-1": {"0 to 50": 37, "50 to 100": 44, "100 to 150": 10, "150 to 200": 3, "200 to 250": 1, "250 to 300": 1, "over 300": 4}, "percent_of_heat_by_branch": {"1": 21, "2": 37, "3": 25, "4": 2, "5": 1, "6": 1, "7 to 57": 13}, "modes_that_carry_the_most_heat": [{"branch": 2, "at": "q = (1/5, 0, 0)", "equivalent_wavevectors": 6, "frequency_cm-1": 28, "speed_km_per_s": 3.5, "lifetime_ps": 98, "percent_of_heat": 11.2}, {"branch": 3, "at": "q = (0, 1/5, 1/5)", "equivalent_wavevectors": 6, "frequency_cm-1": 68, "speed_km_per_s": 6.1, "lifetime_ps": 16, "percent_of_heat": 4.8}, {"branch": 3, "at": "q = (1/5, 0, 0)", "equivalent_wavevectors": 6, "frequency_cm-1": 50, "speed_km_per_s": 6.0, "lifetime_ps": 14, "percent_of_heat": 4.6}, {"branch": 3, "at": "q = (1/5, 0, 1/5)", "equivalent_wavevectors": 6, "frequency_cm-1": 67, "speed_km_per_s": 5.9, "lifetime_ps": 12, "percent_of_heat": 3.3}, {"branch": 3, "at": "q = (0, 0, 1/5)", "equivalent_wavevectors": 2, "frequency_cm-1": 46, "speed_km_per_s": 6.4, "lifetime_ps": 26, "percent_of_heat": 3.2}, {"branch": 1, "at": "q = (0, 0, 1/5)", "equivalent_wavevectors": 2, "frequency_cm-1": 26, "speed_km_per_s": 3.6, "lifetime_ps": 72, "percent_of_heat": 2.8}, {"branch": 2, "at": "q = (0, 0, 1/5)", "equivalent_wavevectors": 2, "frequency_cm-1": 26, "speed_km_per_s": 3.6, "lifetime_ps": 72, "percent_of_heat": 2.8}, {"branch": 1, "at": "q = (1/5, 0, 1/5)", "equivalent_wavevectors": 6, "frequency_cm-1": 37, "speed_km_per_s": 3.4, "lifetime_ps": 29, "percent_of_heat": 2.7}], "heat_capacity_weighted_anharmonic_linewidth_percent_of_frequency": 2.1, "cubic_forces_at_classical_thermal_displacements_percent_of_harmonic": 14, "four_phonon_percent_of_heat_carrying_phonons_scattering": 7, "tunnelling_percent_of_conductivity": 8}, "ground_state": {"method": "r²SCAN", "program": "dft", "energy_above_hull_meV_per_atom": 0, "magnetic_order": "antiferromagnetic"}, "notes_on_the_results": {"notes": ["The forces are those of the antiferromagnetic state that was calculated, at 0 K. Its spins then have less symmetry than the crystal, so the fit averages the force constants over their domains, and misses the harmonic forces by 0.2%. Heat that the spins carry is left out, and so is their scattering of phonons. That scattering would lower the lattice's part, above all where the spins are disordered. In our test at 300 K, MnF₂, MnO and MnTe, and NiO and Fe₂O₃ with a U, came out at 0.7 to 1.4 times their measured conductivities, but Cr₂O₃ at 3.4 times.", "The conductivity would be 7% higher without four-phonon scattering, and unchanged in the relaxation-time approximation.", "Our own correction for the longest sound waves, which phono3py's mesh samples poorly, gives 16% of the conductivity.", "Tunnelling isn't calculated again for the mean values without four-phonon scattering, with one isotope of each element and in grains, but is held at 0.45 W/(m K).", "By the fitted force constants, the lowest optical mode at Γ is 116 cm⁻¹, with 90% of its kinetic energy on Y and 10% on O; and the lowest mode of the waves that double the cell, at q = (0, 1/2, 1), is 75 cm⁻¹, with 78% of its kinetic energy on Y and 22% on O (12% on O2 and 10% on O1).", "A separate calculation of its harmonic spectrum, by frozen waves, found no imaginary mode at its own wavevectors.", "The remaining notes are on the crystal's structure and ground state.", "The ground state's band edges weren't searched for again with spin–orbit coupling, so its gap with that may be too wide.", "Without a U, the gap in r²SCAN of a compound with moments on an open d shell can be several times too narrow."]}, "run_times": {"this_property": ["Drawing of randomly displaced supercells: 4 s on 4 vCPUs (AMD EPYC).", "r²SCAN single point, 42 runs (spin-polarised): from 42 s (114 atoms, 6 k-points) to 3.9 min (190 atoms, 6 k-points) on 16 vCPUs, summing to 65 min.", "PBEsol+U single point, 3 runs (38 atoms, spin-polarised): from 15 s (24 k-points) to 68 s (96 k-points) on 16 vCPUs, summing to 1.9 min.", "PBEsol+U relaxation (38 atoms, 40 k-points, spin-polarised, 6 steps): 53 s on 16 vCPUs (AMD EPYC).", "PBEsol+U single point with band energies, 3 runs (38 atoms, 100 k-points, spin-polarised): from 39 s (bands at 15 k-points) to 1.7 min (bands at 171 k-points) on 16 vCPUs (AMD EPYC), summing to 3.3 min.", "PBEsol+U DFPT permittivity and Born charges with their ground state (38 atoms, 60 k-points, 144-point k-mesh for the field's response in a reduced basis, spin-polarised): 13 min on 32 vCPUs (AMD EPYC).", "phono3py and FourPhonon, phonon Boltzmann transport with three-phonon scattering and randomly sampled four-phonon processes, after a fit of force constants to given forces (19 atoms, 375 three-phonon q-points): 3.4 min on 16 vCPUs (AMD EPYC).", "Together these used 27 vCPU-hours."]}}